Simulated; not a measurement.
{"formula": "Ti2Pd2AlSb", "space_group": "I-42d", "property": "point defect", "of": {"defect": "Sn on Sb's site"}, "method": {"name": "HSE06 supercell at one k-point, with the atoms held where r²SCAN left them after a search in PBEsol, and corrected for its size", "program": "VASP 6.6.1, with our DFT code for the band gap and the permittivities, and pydefect 0.10.1 for the correction"}, "notes": ["Charges from +1 to −1 were calculated, in a supercell of 60 atoms whose images lie 11.4 Å apart. There, at one mean-value k-point, away from Γ, VASP relaxed eight defect structures with PBEsol, and then, with r²SCAN, the best at each charge that the defect held. A relaxation stops, often at its first step in the second functional, once it is predicted to gain under 4 meV more in the first or 8 meV in the second, and that gain is counted. One that runs out of steps may have up to 50 meV left. The size correction (after Kumagai and Oba) uses a static permittivity of 27 to 28 by axis.", "This method can miss carriers that trap themselves on low-spin Co in its oxides, so it may miss one on Pd here, and a shallow level may in truth be deep.", "Only the nearest neighbours are listed, so longer bonds may be left out.", "A shallow level's depth isn't the hybrid's own, since the model takes its mass and permittivity from the study in r²SCAN.", "The remaining notes are on the crystal's structure and ground state.", "In an intermetallic compound, boride, carbide or silicide of a transition metal, the gap in r²SCAN can be too wide as well as too narrow."], "caution": "Some of these results are doubtful; see the notes after them.", "values": {"host_band_gap_eV": 0.86, "stable_charges": [0, -1], "transition_levels": [{"charges": "0/-1", "above_valence_band_eV": 0.09, "below_conduction_band_eV": 0.78, "kind": "shallow acceptor"}]}, "structure": {"cell": {"a": 6.075, "c": 12.145}, "sites": [["Ti", "8c", 0, 0, 0.2448], ["Pd", "8d", 0.2383, 0.25, 0.125], ["Al", "4a", 0, 0, 0], ["Sb", "4b", 0, 0, 0.5]], "relaxed_in": "r²SCAN", "starting_structure": "a calculated one from the Open Quantum Materials Database"}, "ground_state": {"method": "r²SCAN", "program": "our DFT code", "energy_above_hull_meV_per_atom": 59, "magnetic_order": "none"}, "notes_on_the_results": {"notes": ["VASP then ran HSE06 on two of the defect's structures and on the perfect cell, with the atoms held. Those are the states that were stable in r²SCAN or might become so, and the hybrid hasn't tested any other charge. The valence-band top is the perfect cell's highest level, moved by r²SCAN's step from its k-point to the true top, and the gap of 0.9 eV is HSE06's by our DFT code. These values leave out spin–orbit coupling, which narrows the ground state's gap by 0.03 eV.", "As the Fermi level rises through the gap, the defect's charge goes from 0 to −1. (0/−1) is shallow: no deeper state of its hole was found, and a hydrogen-like model with a calculated band mass of 4.8 free-electron masses binds it by roughly 0.086 eV. No positive state was found to be stable in the gap.", "Counting from the valence-band top, the study from r²SCAN's energies, in the same gap, has (0/−1) shallow, about 0.086 eV from the valence-band top by a hydrogen-like model.", "At a charge of −1, it has 4 Pd at 2.69 Å and 6 Ti at 3.02 to 3.08 Å, where Sb had 4 Pd at 2.67 Å and 6 Ti at 3.04 to 3.10 Å.", "In HSE06 some of the charge is in a band at a charge of 0, so that state is left out.", "These further numbers aren't settled. A state at a charge of 0 isn't counted, since some of the charge is in a band. If it is counted, then by HSE06's own states, at 0 and −1, (0/−1) lies 0.15 eV above the valence-band top. The energy of so spread a hole depends on the cell. At its one k-point, the perfect crystal's highest filled level lies 0.08 eV below the valence-band top, and the hole gains up to 0.12 eV by exchange with itself."], "on_the_method": {"known_error": "Only two deep acceptors' levels were checked, which were 0.06 and 0.13 eV deeper than measured."}}, "run_times": {"this_property": ["Our DFT code, r²SCAN single point (12 atoms, 75 k-points): 6 s on 4 vCPUs (AMD EPYC).", "Our DFT code, HSE06 single point with band energies (12 atoms, 75 k-points, bands at 2 k-points): 3.9 min on 16 vCPUs (Intel Xeon).", "Our DFT code, r²SCAN single point with band energies (12 atoms, 75 k-points, bands at 4 k-points): 15 s on 4 vCPUs (Intel Xeon).", "Our DFT code, r²SCAN DFPT Γ-point phonons, permittivity and Born charges with their ground state (12 atoms, 200 k-points, further k-points of its own for the field's response): 2.5 min on 16 vCPUs (Intel Xeon).", "pydefect, finite-size charge corrections, 8 runs: 1 to 2 s each on 4 vCPUs (AMD EPYC), summing to 15 s.", "Its runs, timed or not, include those on the perfect crystal, and the semilocal search for the defect's structures."]}}